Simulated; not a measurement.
{"formula": "TbFe6Ge6", "space_group": "Cmcm", "property": "magnetic ground state among collinear orders", "method": {"name": "r²SCAN", "program": "our DFT code", "known_error": "On metals of V to Ni other than oxides and halides in our tests, it told rightly whether a magnet has a net moment or is an antiferromagnet in 82 of 96, made strong magnets' net moments 14% too large on average, and gave moments to 13 of 22 that have no magnetic order. Its competing phases and elements may have used any of our builds. Put on one zero, their energies agreed within 0.13 meV per atom in nine of ten, but about one magnetic run in fifty ended in another state."}, "notes": ["The moments are spins alone, and a site's is that within a sphere whose radius is about 0.4 of its atom's shortest bond.", "A label such as Fe1 counts that element's sites, in the structure's order.", "Tb is calculated as trivalent, with its 4f electrons held in the core, so their moment and levels are left out. Its PAW file is pslibrary's, regenerated with an added f projector that was set by agreement with VASP.", "r²SCAN puts the magnetic metals Cr, Fe and Co too low in energy beside many of their compounds, so one that has been made can seem unstable, most of all where that element is among its competing phases.", "Plain r²SCAN's moments in the antiferromagnetic metals that we tested were about right where the measured ones are large, but 1 to 2 μB too high where those are about 2 μB or less. Plain r²SCAN also gives moments, small or large, to many metals that have no magnetic order."], "caution": "Some of these results are doubtful; see the notes after them.", "values": {"magnetic_order_without_4f_moments": "antiferromagnetic", "kind_of_order_is_decided_in_this_method": true, "net_moment_without_4f_moments_μB_per_formula_unit": 0.0, "site_moments_without_4f_moments_μB": {"Fe1": [2.55, -2.55], "Fe2": [2.55, -2.55], "Fe3": [2.56, -2.56], "Ge5": [0.03, -0.03]}, "list_of_orders": [{"order": "the ground state's order (spins opposed in none of the Fe2–Fe3 pairs at 2.56 Å, none of the Fe1–Fe3 pairs at 2.56 Å and all of the Fe2–Fe2 pairs at 4.11 Å)", "energy_meV_per_magnetic_atom": -11.8}, {"order": "parallel spins", "energy_meV_per_magnetic_atom": 0}, {"order": "spins opposed in none of the Fe2–Fe3 pairs at 2.56 Å, 1/4 of the Fe1–Fe3 pairs at 2.56 Å and half of the Fe2–Fe2 pairs at 4.11 Å", "energy_meV_per_magnetic_atom": 31}, {"order": "spins opposed in all of the Fe2–Fe3 pairs at 2.56 Å, none of the Fe1–Fe3 pairs at 2.56 Å and all of the Fe2–Fe2 pairs at 4.11 Å", "energy_meV_per_magnetic_atom": 90}]}, "structure": {"cell": {"a": 8.178, "b": 17.703, "c": 5.129}, "sites": [["Tb", "4c", 0, 0.1275, 0.25], ["Fe", "8d", 0.25, 0.25, 0], ["Fe", "8e", 0.2499, 0, 0], ["Fe", "8g", 0.2495, 0.3751, 0.25], ["Ge", "4c", 0, 0.2955, 0.25], ["Ge", "4c", 0, 0.46, 0.25], ["Ge", "4c", 0, 0.7895, 0.25], ["Ge", "4c", 0, 0.9579, 0.25], ["Ge", "8g", 0.1535, 0.6247, 0.25]], "relaxed_in": "r²SCAN", "starting_structure": "a measured one from the Crystallography Open Database"}, "ground_state": {"method": "r²SCAN", "program": "our DFT code", "energy_above_hull_meV_per_atom": 2}, "notes_on_the_results": {"notes": ["By their coarse meshes of k-points, the list's energies can be several meV off.", "Spins are parallel out to 2.56 Å, and opposed in all of the Fe3–Fe3 pairs at 4.08 Å and in all of the Fe1–Fe1 pairs at 4.09 Å. The spins form alternating (100) layers, 4.1 Å apart.", "This is the lowest state found from 73 collinear starts. The list's distances and energies, per Fe, are from rougher runs with fewer k-points, on the structure relaxed from parallel spins. With the two compared states relaxed and with the full k-points, this state lies 13.4 meV per Fe below parallel spins. The list leaves out further states, from +39 up."]}}